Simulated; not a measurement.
{"formula": "Li2AgGeF8", "space_group": "Cmmm", "property": "effective masses", "method": {"name": "r²SCAN without spin–orbit coupling or phonons, as the bare bands' conductivity masses, averaged over each edge's carriers at 300 K", "program": "The DFT code and BoltzTraP2 26.3.1"}, "notes": ["A carrier's mass is the harmonic mean over directions.", "The distance to the next band is the least at one k-point, among the states within 0.1 eV of the edge.", "The masses are averaged over magnetic domains.", "The moments are held in their order, which a real crystal may have lost at 300 K. Another order, even of nearly the same energy, can halve or double a heavy mass.", "Values are capped at 50 mₑ. A heavier mass is only rough, and the interpolation's noise can make it far too light.", "The remaining notes are on the crystal's structure and ground state.", "r²SCAN can choose the wrong magnetic order, or give one to a crystal that really has none."], "caution": "Some of these results are doubtful; see the notes after them.", "values": {"electron_mass_mₑ": 25, "electron_masses_by_direction_mₑ": {"along a": 12, "along c": 34, "along b": "over 50"}, "electron_density_of_states_mass_mₑ": 20, "effective_density_of_conduction_states_at_300_K_per_cm3": 2.2e+21, "distance_to_the_next_conduction_band_of_its_spin_eV": 3.63, "hole_mass_mₑ": 3.7, "hole_masses_by_direction_mₑ": {"along a": 1.3, "along c": "over 50", "along b": "over 50"}, "hole_density_of_states_mass_mₑ": 15, "effective_density_of_valence_states_at_300_K_per_cm3": 1.4e+21, "distance_to_the_next_valence_band_of_its_spin_eV": 0.33}, "structure": {"cell": {"a": 6.459, "b": 6.474, "c": 6.549}, "sites": [["Li", "4k", 0, 0, 0.2444], ["Ag", "2b", 0.5, 0, 0], ["Ge", "2c", 0.5, 0, 0.5], ["F", "4g", 0.1877, 0, 0], ["F", "4h", 0.2235, 0, 0.5], ["F", "8n", 0, 0.3049, 0.3009]], "relaxed_in": "r²SCAN", "starting_structure": "a calculated one from the Alexandria database"}, "ground_state": {"method": "r²SCAN", "program": "dft", "energy_above_hull_meV_per_atom": 44, "magnetic_order": "antiferromagnetic"}, "notes_on_the_results": {"notes": ["Electrons: 12.2 mₑ along a, 33.8 along c and 98 along b, with a harmonic mean of 24.6. Their density-of-states mass, with all bands and valleys, is 19.9 mₑ. At the edge's own wavevector, the next band of its spin lies 5.12 eV higher. Among the states within 0.1 eV of the edge, that vertical distance falls to about 3.63 eV.", "Holes: 1.28 mₑ along a, 60 along c and 180 along b, with a harmonic mean of 3.72. Their density-of-states mass, with all bands and valleys, is 14.8 mₑ. At the edge's own wavevector, the next band of its spin lies 0.52 eV lower. Among the states within 0.1 eV of the edge, that vertical distance falls to about 0.33 eV.", "The gap of these bands, 1.32 eV, is well under HSE06's, 3.06, so their edges may be other states than the real ones, or have other shapes.", "The magnetic cell is twice as large as the crystal's primitive cell. That folds the bands, so the next band can be the same one, brought from another wavevector.", "The remaining notes are on the crystal's structure and ground state.", "Without a U, the gap in r²SCAN of a compound with moments on an open d shell can be several times too narrow."], "on_the_method": {"known_error": "We have no test on magnets or on bands as narrow as its electrons' and holes', whose masses depend strongly on the functional, and whose real carriers often hop as small polarons."}}, "run_times": {"this_property": ["r²SCAN single point with band energies, 6 runs (24 atoms, 128 k-points, spin-polarised): from 20 s (bands at 2 k-points) to 72 s (bands at 320 k-points) on 16 vCPUs (Intel Xeon), summing to 4.6 min.", "BoltzTraP2, band interpolation and Boltzmann transport (24 atoms, 6 bands, 596 irreducible k-points): 6 s on 4 vCPUs (Intel Xeon).", "Together these used 75 vCPU-minutes."]}}